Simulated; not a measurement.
{"formula": "TiNi2Ir", "space_group": "P4/mmm", "property": "Bader charges", "method": {"name": "r²SCAN, with Bader's analysis of the density", "program": "our DFT code", "known_error": "In our tests on over 100 crystals, our DFT code's and VASP's mean charges of an element differed by 0.01 e in the median, and by about 0.3 e at most, in perchlorates, where our DFT code's match a calculation with all the electrons."}, "notes": ["A Bader charge is not an oxidation state: in a salt it's usually smaller, and in an alloy it also counts how the atoms share the space.", "Our own script averages the atoms' charges, and gives any maximum of the density on a bond between two like atoms of a non-metal or metalloid to those atoms.", "Electrons between the atoms, as in an electride, count as an atom's unless the density has a maximum there.", "The values leave out spin–orbit coupling."], "caution": "The crystal's structure or ground state is in some doubt; see the notes after the results.", "values": {"mean_charges_e": {"Ti": 1.54, "Ni": -0.21, "Ir": -1.11}, "mean_basin_volumes_Å3": {"Ti": 8.6, "Ni": 11.6, "Ir": 18.1}}, "structure": {"cell": {"a": 3.64, "c": 3.766}, "sites": [["Ti", "1a", 0, 0, 0], ["Ni", "2e", 0, 0.5, 0.5], ["Ir", "1c", 0.5, 0.5, 0]], "relaxed_in": "r²SCAN", "starting_structure": "a calculated one from the Alexandria database"}, "ground_state": {"method": "r²SCAN", "program": "our DFT code", "energy_above_hull_meV_per_atom": 0, "magnetic_order": "ferromagnetic"}, "notes_on_the_results": {"notes": ["The remaining notes are on the crystal's structure and ground state.", "DFT often gives a metal weak moments that the real one lacks, so this one's may not be real."]}, "run_times": {"this_property": ["Our DFT code, r²SCAN single point with Bader charges (4 atoms, 4,056 k-points, spin-polarised): 73 s on 4 vCPUs (AMD EPYC)."]}}